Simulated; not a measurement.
{"formula": "La3Mg2Zn9", "space_group": "Immm", "property": "relaxed structure and formation energy", "method": {"name": "r²SCAN", "program": "dft", "known_error": "On alloys and other crystals with few anions or none in our tests, it missed measured formation enthalpies by 0.05 eV per atom and volumes by 1.5% on average. Its competing phases and elements may have used any of our builds. Put on one zero, their energies agreed within 0.13 meV per atom in nine of ten, but about one magnetic run in fifty ended in another state."}, "notes": ["A learned potential took the relaxation's first steps, and DFT finished it. No distortion of lower symmetry was looked for, except any that an order of spins or orbitals brings, so the crystal may be unstable against one.", "The hull is built from a list of measured and predicted phases of these elements, in the same method. Most of those were relaxed by a learned potential and then loosely by DFT, which in a few left the potential's cell as it was.", "The states at the Fermi level are averaged over about 0.1 eV.", "A label such as La1 counts that element's sites, in the structure's order.", "The formation energy is relative to double hcp La, hcp Mg and hcp Zn.", "Our list of phases has no other structure of this formula, so none was compared."], "values": {"formation_energy_eV_per_atom": -0.345, "energy_above_hull_meV_per_atom": 4, "cohesive_energy_eV_per_atom": 2.38, "band_gap_eV": 0.0, "states_at_fermi_level_per_eV_per_atom": 0.6, "unenhanced_sommerfeld_coefficient_mJ_per_K2_per_mol_of_atoms": 1.4, "density_g_per_cm3": 6.16, "volume_Å3_per_atom": 20.3, "magnetic_order": "none", "list_of_orders": [{"order": "parallel spins", "energy_meV_per_magnetic_atom": -3.1}, {"order": "no moments", "energy_meV_per_magnetic_atom": 0}], "dimensions_of_bonding": 3, "is_polar": false, "nearest_neighbours_Å": {"Zn–Zn": 2.53, "Mg–Zn": 2.74, "La–Zn": 3.16}, "neighbours": {"La1": "12 Zn (4 at 3.18 and 8 at 3.44 Å) and 4 Mg at 3.63 Å", "La2": "12 Zn at 3.16 to 3.29 Å and 2 Mg at 3.34 Å", "Mg": "8 Zn (2 at 2.74, 2 at 2.82 and 4 at 3.01 Å), 1 Mg at 3.31 Å and 4 La (2 at 3.34 and 2 at 3.63 Å)", "Zn1": "4 Zn at 2.77 Å and 4 Mg at 2.82 Å", "Zn2": "4 Zn (2 at 2.62, 1 at 2.77 and 1 at 2.85 Å), 2 Mg at 3.01 Å and 4 La (2 at 3.16, 1 at 3.18 and 1 at 3.28 Å)", "Zn3": "4 Zn (1 at 2.53, 2 at 2.62 and 1 at 2.85 Å), 1 Mg at 2.74 Å and 5 La (2 at 3.17, 1 at 3.29 and 2 at 3.44 Å)"}, "lowest_mixture_of_other_formulas": [{"formula": "LaMgZn2", "space_group": "Fm-3m", "share_of_atoms": 0.429, "formation_energy_eV_per_atom": -0.341, "structure_is_from": "the Materials Project"}, {"formula": "LaZn4", "space_group": "Cmcm", "share_of_atoms": 0.357, "formation_energy_eV_per_atom": -0.372, "structure_is_from": "the Materials Project"}, {"formula": "LaMgZn4", "space_group": "P6/mmm", "share_of_atoms": 0.214, "formation_energy_eV_per_atom": -0.329, "structure_is_by_analogy": true}], "energy_above_that_mixture_meV_per_atom": 4}, "structure": {"cell": {"a": 4.552, "b": 8.979, "c": 13.906}, "sites": [["La", "2a", 0, 0, 0], ["La", "4i", 0, 0, 0.2914], ["Mg", "4h", 0, 0.1845, 0.5], ["Zn", "2d", 0.5, 0, 0.5], ["Zn", "8l", 0, 0.2805, 0.1397], ["Zn", "8l", 0, 0.3592, 0.3386]], "relaxed_in": "r²SCAN", "before_relaxation": {"source": "a calculated one from the Alexandria database", "space_group": "Immm", "cell": {"a": 4.611, "b": 9.034, "c": 13.915}, "sites": [["La", "2a", 0, 0, 0], ["La", "4i", 0, 0, 0.291], ["Mg", "4h", 0, 0.1838, 0.5], ["Zn", "2d", 0.5, 0, 0.5], ["Zn", "8l", 0, 0.2824, 0.1399], ["Zn", "8l", 0, 0.3586, 0.3381]]}}, "notes_on_the_results": {"notes": ["The relaxed crystal is itself among the listed phases, one from Alexandria.", "This is the lowest state found from two collinear starts. The list's distances and energies, per magnetic atom, are from rougher runs with fewer k-points, on the structure relaxed from parallel spins. With the full k-points, and relaxed only where that promised a gain, none of them keeps its moments. The atoms that count as magnetic here are 1/3 of the La."]}, "run_times": {"relaxation_and_ground_state": ["The learned potential PET-MAD, first guess at the structure, which DFT may not use (14 atoms): 13 s on 4 vCPUs (Intel Xeon).", "r²SCAN single point, 2 runs (14 atoms): 14 s (135 k-points, light settings) and 31 s (45 k-points, spin-polarised) on 4 vCPUs (AMD EPYC).", "r²SCAN single point, 4 runs (14 atoms): from 9 s (135 k-points, spin-polarised, light settings) to 41 s (324 k-points, spin-polarised) on 16 vCPUs (AMD EPYC), summing to 76 s.", "r²SCAN relaxation (14 atoms, 135 k-points, 5 steps): 15 s on 16 vCPUs (AMD EPYC).", "r²SCAN single point with band energies (14 atoms, 144 k-points, bands at 135 k-points): 20 s on 16 vCPUs (AMD EPYC).", "Together these used 33 vCPU-minutes."]}}